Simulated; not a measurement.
{"formula": "Sr3Mg9Zn2", "space_group": "Immm", "property": "relaxed structure and formation energy", "method": {"name": "r²SCAN", "program": "dft", "known_error": "On alloys and other crystals with few anions or none in our tests, it missed measured formation enthalpies by 0.05 eV per atom and volumes by 1.5% on average. Its competing phases and elements may have used any of our builds. Put on one zero, their energies agreed within 0.13 meV per atom in nine of ten, but about one magnetic run in fifty ended in another state."}, "notes": ["A learned potential took the relaxation's first steps, and DFT finished it. No distortion of lower symmetry was looked for, except any that an order of spins or orbitals brings, so the crystal may be unstable against one.", "The hull is built from a list of measured and predicted phases of these elements, in the same method. Most of those were relaxed by a learned potential and then loosely by DFT, which in a few left the potential's cell as it was.", "The states at the Fermi level are averaged over about 0.1 eV.", "A label such as Sr1 counts that element's sites, in the structure's order.", "The formation energy is relative to fcc Sr (ferromagnetic in r²SCAN, unlike the real metal; the moments lower that metal by about 8 meV per Sr atom), hcp Mg and hcp Zn.", "Our list of phases has no other structure of this formula, so none was compared."], "structure": {"cell": {"a": 4.884, "b": 11.095, "c": 14.249}, "sites": [["Sr", "2a", 0, 0, 0], ["Sr", "4i", 0, 0, 0.3163], ["Mg", "2d", 0.5, 0, 0.5], ["Mg", "8l", 0, 0.2796, 0.1102], ["Mg", "8l", 0, 0.3508, 0.3253], ["Zn", "4h", 0, 0.2186, 0.5]], "relaxed_in": "r²SCAN", "before_relaxation": {"source": "a calculated one from the Alexandria database", "space_group": "Immm", "cell": {"a": 4.942, "b": 11.015, "c": 14.264}, "sites": [["Sr", "2a", 0, 0, 0], ["Sr", "4i", 0, 0, 0.3158], ["Mg", "2d", 0.5, 0, 0.5], ["Mg", "8l", 0, 0.2785, 0.114], ["Mg", "8l", 0, 0.3543, 0.3265], ["Zn", "4h", 0, 0.2176, 0.5]]}}, "values": {"formation_energy_eV_per_atom": -0.037, "energy_above_hull_meV_per_atom": 83, "cohesive_energy_eV_per_atom": 1.73, "band_gap_eV": 0.0, "states_at_fermi_level_per_eV_per_atom": 0.55, "unenhanced_sommerfeld_coefficient_mJ_per_K2_per_mol_of_atoms": 1.3, "density_g_per_cm3": 2.63, "volume_Å3_per_atom": 27.57, "magnetic_order": "none", "dimensions_of_bonding": 3, "is_polar": false, "nearest_neighbours_Å": {"Mg–Zn": 2.89, "Mg–Mg": 2.91, "Sr–Mg": 3.48, "Sr–Zn": 3.57}, "neighbours": {"Sr1": "12 Mg (4 at 3.48 and 8 at 3.86 Å) and 4 Zn at 3.96 Å", "Sr2": "2 Zn at 3.57 Å and 12 Mg at 3.57 to 3.89 Å", "Mg1": "4 Mg at 2.91 Å, 4 Zn at 3.44 Å and 4 Sr at 3.58 Å", "Mg2": "2 Zn at 2.90 Å, 5 Mg at 2.91 to 3.17 Å and 3 Sr (1 at 3.48 and 2 at 3.61 Å)", "Mg3": "1 Zn at 2.89 Å, 4 Mg (2 at 2.98, 1 at 3.17 and 1 at 3.31 Å) and 5 Sr (2 at 3.57, 2 at 3.86 and 1 at 3.89 Å)", "Zn": "8 Mg (2 at 2.89, 4 at 2.90 and 2 at 3.44 Å) and 4 Sr (2 at 3.57 and 2 at 3.96 Å)"}, "lowest_mixture_of_other_formulas": [{"formula": "SrMg2Zn", "space_group": "Cmcm", "share_of_atoms": 0.496, "formation_energy_eV_per_atom": -0.156, "structure_is_from": "Alexandria"}, {"formula": "Sr6Mg23", "space_group": "Fm-3m", "share_of_atoms": 0.391, "formation_energy_eV_per_atom": -0.082, "structure_is_from": "the Materials Project"}, {"formula": "SrMg9Zn2", "space_group": "I4_1/amd", "share_of_atoms": 0.113, "formation_energy_eV_per_atom": -0.096, "structure_is_from": "Alexandria"}], "energy_above_that_mixture_meV_per_atom": 83}, "notes_on_the_results": {"notes": ["No moments survive from a start with parallel spins."]}, "run_times": {"relaxation_and_ground_state": ["The learned potential PET-MAD, first guess at the structure, which DFT may not use (14 atoms): 11 s on 4 vCPUs (AMD EPYC).", "r²SCAN single point, 2 runs (14 atoms): 8 s (96 k-points, light settings) and 16 s (24 k-points, spin-polarised) on 4 vCPUs (AMD EPYC).", "r²SCAN single point, 2 runs (14 atoms): 6 s (96 k-points, spin-polarised, light settings) and 8 s (288 k-points) on 16 vCPUs (AMD EPYC).", "r²SCAN relaxation (14 atoms, 96 k-points, 4 steps): 16 s on 16 vCPUs (Intel Xeon).", "r²SCAN single point with band energies (14 atoms, 135 k-points, bands at 114 k-points): 23 s on 16 vCPUs (Intel Xeon).", "Together these used 16 vCPU-minutes."]}}